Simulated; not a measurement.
{"formula": "Ti3IrS8", "space_group": "R-3m", "property": "Bader charges", "method": {"name": "r²SCAN+rVV10, with Bader's analysis of the density", "program": "our DFT code", "known_error": "In our tests on over 100 crystals, our DFT code's and VASP's mean charges of an element differed by 0.01 e in the median, and by about 0.3 e at most, in perchlorates, where our DFT code's match a calculation with all the electrons."}, "notes": ["Sites are numbered by element in the order of the structure's list, and are given only where an element's atoms differ by 0.05 e or more.", "A Bader charge is not an oxidation state: in a salt it's usually smaller, and in an alloy it also counts how the atoms share the space.", "Our own script averages the atoms' charges, and gives any maximum of the density on a bond between two like atoms of a non-metal or metalloid to those atoms.", "Electrons between the atoms, as in an electride, count as an atom's unless the density has a maximum there.", "The values leave out spin–orbit coupling."], "values": {"mean_charges_e": {"Ti": 1.83, "Ir": 0.6, "S": -0.76}, "charges_of_unlike_sites_e": {"S1": -0.89, "S2": -0.72}, "mean_basin_volumes_Å3": {"Ti": 8.6, "Ir": 15.2, "S": 23.9}}, "structure": {"cell": {"a": 6.677, "c": 18.01}, "sites": [["Ti", "9d", 0.5, 0, 0.5], ["Ir", "3b", 0, 0, 0.5], ["S", "6c", 0, 0, 0.2468], ["S", "18h", 0.1653, 0.8347, 0.5803]], "relaxed_in": "r²SCAN+rVV10", "starting_structure": "a calculated one from the Alexandria database"}, "ground_state": {"method": "r²SCAN+rVV10", "program": "our DFT code", "energy_above_hull_meV_per_atom": 86, "magnetic_order": "none"}, "notes_on_the_results": {"notes": ["The remaining notes are on the crystal's structure and ground state.", "The crystal's relaxation began in space group C2/m with 12 atoms in the primitive cell, and ended within 0.03 Å of the higher symmetry of space group R-3m.", "Spin–orbit coupling takes the ground state's density of states at the Fermi level from 0.47 to 0.57 per eV per atom."]}, "run_times": {"this_property": ["Our DFT code, r²SCAN+rVV10 single point with Bader charges (12 atoms, 384 k-points): 19 s on 16 vCPUs (AMD EPYC)."]}}